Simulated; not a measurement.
{"formula": "NbNi6In", "space_group": "P4/mmm", "property": "relaxed structure and formation energy", "method": {"name": "r²SCAN", "program": "dft", "known_error": "On alloys and other crystals with few anions or none in our tests, it missed measured formation enthalpies by 0.05 eV per atom and volumes by 1.5% on average. Its competing phases and elements may have used any of our builds. Put on one zero, their energies agreed within 0.13 meV per atom in nine of ten, but about one magnetic run in fifty ended in another state."}, "notes": ["A learned potential took the relaxation's first steps, and DFT finished it. No distortion of lower symmetry was looked for, except any that an order of spins or orbitals brings, so the crystal may be unstable against one.", "The hull is built from a list of measured and predicted phases of these elements, in the same method. Most of those were relaxed by a learned potential and then loosely by DFT, which in a few left the potential's cell as it was.", "In our tests the cohesive energies of 22 transition metals missed by 0.4 eV per atom on average, and a compound carries its elements' errors in proportion.", "The states at the Fermi level are averaged over about 0.1 eV.", "A label such as Ni1 counts that element's sites, in the structure's order.", "The formation energy is relative to bcc Nb, ferromagnetic fcc Ni and tetragonal In.", "Our list of phases has no other structure of this formula, so none was compared."], "structure": {"cell": {"a": 3.667, "c": 7.309}, "sites": [["Nb", "1a", 0, 0, 0], ["Ni", "1c", 0.5, 0.5, 0], ["Ni", "1d", 0.5, 0.5, 0.5], ["Ni", "4i", 0, 0.5, 0.2406], ["In", "1b", 0, 0, 0.5]], "relaxed_in": "r²SCAN", "before_relaxation": {"source": "a guess, made by putting other elements into a structure that a learned potential had relaxed, and scaling its cell", "space_group": "P4/mmm", "cell": {"a": 3.726, "c": 7.473}, "sites": [["Nb", "1a", 0, 0, 0], ["Ni", "1c", 0.5, 0.5, 0], ["Ni", "1d", 0.5, 0.5, 0.5], ["Ni", "4i", 0, 0.5, 0.2407], ["In", "1b", 0, 0, 0.5]]}}, "values": {"formation_energy_eV_per_atom": -0.2, "energy_above_hull_meV_per_atom": 0, "cohesive_energy_eV_per_atom": 4.79, "band_gap_eV": 0.0, "states_at_fermi_level_per_eV_per_atom": 0.14, "unenhanced_sommerfeld_coefficient_mJ_per_K2_per_mol_of_atoms": 0.34, "density_g_per_cm3": 9.46, "volume_Å3_per_atom": 12.29, "magnetic_order": "none", "dimensions_of_bonding": 3, "is_polar": false, "nearest_neighbours_Å": {"Nb–Ni": 2.54, "Ni–Ni": 2.54, "Ni–In": 2.59}, "neighbours": {"Nb": "12 Ni (8 at 2.54 and 4 at 2.59 Å) [cuboctahedron]", "Ni1": "8 Ni at 2.54 Å and 4 Nb at 2.59 Å [cuboctahedron]", "Ni2": "4 In at 2.59 Å and 8 Ni at 2.64 Å [cuboctahedron]", "Ni3": "2 Nb at 2.54 Å, 8 Ni (2 at 2.54, 4 at 2.59 and 2 at 2.64 Å) and 2 In at 2.64 Å [cuboctahedron]", "In": "12 Ni (4 at 2.59 and 8 at 2.64 Å) [cuboctahedron]"}, "shortest_distances_of_other_pairs_Å": {"Nb–In": 3.65, "Nb–Nb": 3.67, "In–In": 3.67}, "lowest_mixture_of_other_formulas": [{"formula": "NbNi3", "space_group": "Pmmn", "share_of_atoms": 0.5, "formation_energy_eV_per_atom": -0.281, "structure_is_from": "the Materials Project"}, {"formula": "NiIn", "space_group": "P6/mmm", "share_of_atoms": 0.25, "formation_energy_eV_per_atom": -0.222, "structure_is_from": "the Materials Project"}, {"formula": "Ni", "share_of_atoms": 0.25}], "energy_above_that_mixture_meV_per_atom": -4}, "notes_on_the_results": {"notes": ["No lower state came from starting with parallel or opposed spins.", "Its electrons could fill whole bands, but these overlap the next by at least 1.66 eV."]}, "run_times": {"relaxation_and_ground_state": ["The learned potential PET-OMat, first guess at the structure, which DFT may not use (8 atoms): 9 s on 4 vCPUs (Intel Xeon).", "r²SCAN single point, 12 runs: from 6 s (8 atoms, 384 k-points, light settings) to 66 s (16 atoms, 192 k-points, spin-polarised, light settings) on 4 vCPUs, summing to 3.3 min.", "r²SCAN single point (16 atoms, 250 k-points, spin-polarised, light settings): 15 s on 16 vCPUs (AMD EPYC).", "r²SCAN relaxation (8 atoms, 384 k-points, 5 steps): 14 s on 4 vCPUs (Intel Xeon).", "r²SCAN single point with band energies (8 atoms, 432 k-points, bands at 205 k-points): 16 s on 4 vCPUs (Intel Xeon).", "Together these used 20 vCPU-minutes."]}}